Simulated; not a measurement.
{"material": "amorphous Ga₀.₇Ti₀.₃O₁N₀.₄₃ on monolayer MoS₂", "family": "amorphous insulators on monolayer channels", "design": {"channel": "MoS2", "host": "Ga", "guest": "Ti", "share": 0.3, "nitrogen": 0.3}, "what": "one cell of amorphous Ga₀.₇Ti₀.₃O₁N₀.₄₃", "formula": "Ga35Ti15N21O51", "method": "Quenched from the melt with the learned potential PET-MAD, which also gave the vibrations, and relaxed with its cell in r²SCAN (our DFT code). The gap with vibrations is from one snapshot, so its difference from the gap at rest is noisy. A gap is at Γ. It passes over one filled level for every 20 anions, and up to as many empty ones that are spread over fewer than ten atoms. The optical permittivity is from r²SCAN in VASP.", "check_against_measurements": {"summary": "This method failed its check, against 20 barriers for holes by photoemission on MoS₂ and WS₂ of one or more layers. A change of insulator was 1.31 eV off (root mean square), where 0.5 was allowed and predicting no change gives 1.28. The values were 1.0 eV off, and the worst, one each of TiO₂ and ZnO, 2.5 eV. Three changes of channel on silica were 0.95 eV off, against 0.57. Six conduction edges by internal photoemission were from 0.4 eV too low to 1.4 eV too high. These figures are from before hydrogen was tethered to the anions in the melt. The channel's gap, which the barrier for electrons subtracts, is unchecked, as are the density, the permittivity and the bonds.", "properties": {}}, "caveats": ["By our own rule, a cell is partly crystallised if its cations' strongest Bragg peak is over half a perfect crystal's. Glassy ones have 0.15 to 0.4 of it, and some lie between.", "The hybrid's gaps of these glasses can miss those of real films by about 2 eV either way. Silica's is 9.9 eV against a measured 8.9 (Afanas'ev and Stesmans, 2000)."], "quench_ps": 14.4, "partly_crystallised": false, "density_g_cm3": 4.427, "optical_permittivity_zz": 4.337, "gap_ev": {"r2scan": 2.816, "hse06": 3.818, "dielectric_dependent_pbe0": 4.391, "dielectric_dependent_pbe0_with_vibrations": 4.088}, "cations": {"Ga": {"anions_around": 4.143, "median_bond_angstrom": 1.894}, "Ti": {"anions_around": 5.0, "median_bond_angstrom": 1.938}}, "largest_force_left_ev_angstrom": 0.072, "structure_from_learned_potential": {"lattice_angstrom": [[11.694, 0.0, 0.0], [0.0, 11.694, 0.0], [0.0, 0.0, 11.694]], "sites_fractional": [["O", 0.8613, 0.3867, 0.041], ["O", 0.7006, 0.8033, 0.5844], ["O", 0.408, 0.2088, 0.0139], ["O", 0.5169, 0.8977, 0.7177], ["Ga", 0.9907, 0.1667, 0.7782], ["O", 0.0363, 0.3183, 0.7239], ["Ga", 0.3075, 0.2244, 0.6971], ["O", 0.9636, 0.7934, 0.1774], ["Ga", 0.1283, 0.3483, 0.852], ["N", 0.2541, 0.2698, 0.3126], ["O", 0.0829, 0.6075, 0.1403], ["O", 0.1102, 0.9589, 0.1167], ["Ga", 0.7309, 0.4341, 0.6632], ["N", 0.1177, 0.7229, 0.6255], ["Ga", 0.5589, 0.2435, 0.5831], ["O", 0.041, 0.231, 0.4447], ["Ga", 0.6127, 0.9327, 0.0127], ["Ga", 0.207, 0.9773, 0.7907], ["Ga", 0.2584, 0.3602, 0.4437], ["Ga", 0.6155, 0.2035, 0.1415], ["Ti", 0.4101, 0.9873, 0.6066], ["Ti", 0.7718, 0.54, 0.4077], ["Ti", 0.6398, 0.5368, 0.8563], ["Ga", 0.2751, 0.7323, 0.6759], ["O", 0.157, 0.1919, 0.1295], ["Ga", 0.3914, 0.5848, 0.5118], ["Ti", 0.735, 0.274, 0.3993], ["O", 0.7198, 0.6864, 0.3714], ["Ga", 0.0969, 0.2198, 0.2845], ["O", 0.2826, 0.3895, 0.0811], ["O", 0.6171, 0.5665, 0.0021], ["Ga", 0.1805, 0.51, 0.0601], ["O", 0.4411, 0.3118, 0.6582], ["N", 0.3423, 0.8419, 0.5795], ["Ti", 0.917, 0.5119, 0.9103], ["O", 0.0138, 0.0725, 0.3015], ["Ga", 0.3661, 0.0586, 0.0067], ["Ga", 0.242, 0.9375, 0.1943], ["N", 0.5616, 0.2406, 0.4181], ["N", 0.8937, 0.7862, 0.7388], ["O", 0.2779, 0.6673, 0.4377], ["O", 0.2824, 0.6066, 0.9857], ["Ga", 0.2464, 0.7604, 0.9654], ["Ga", 0.7846, 0.1665, 0.6789], ["N", 0.9422, 0.9357, 0.5146], ["O", 0.8062, 0.1341, 0.4289], ["O", 0.4815, 0.301, 0.2041], ["N", 0.7886, 0.5507, 0.5687], ["O", 0.8153, 0.9654, 0.2288], ["O", 0.0894, 0.7516, 0.9222], ["N", 0.5961, 0.8482, 0.1414], ["Ga", 0.9996, 0.7139, 0.0454], ["Ti", 0.3325, 0.836, 0.422], ["O", 0.6816, 0.0769, 0.0458], ["O", 0.3964, 0.0008, 0.4402], ["O", 0.6976, 0.6723, 0.7923], ["N", 0.64, 0.9345, 0.4098], ["O", 0.8676, 0.5444, 0.2558], ["N", 0.2826, 0.3426, 0.8109], ["Ti", 0.9545, 0.1017, 0.4595], ["Ti", 0.458, 0.5994, 0.0107], ["Ga", 0.0322, 0.7041, 0.7631], ["Ti", 0.771, 0.3103, 0.9369], ["N", 0.7713, 0.4384, 0.8323], ["Ti", 0.3096, 0.2367, 0.1724], ["O", 0.2264, 0.0322, 0.9395], ["Ga", 0.6611, 0.9461, 0.2474], ["O", 0.5799, 0.0866, 0.246], ["O", 0.3158, 0.8257, 0.1022], ["N", 0.7706, 0.0075, 0.6599], ["O", 0.9361, 0.0414, 0.0391], ["N", 0.7135, 0.2872, 0.6016], ["N", 0.2778, 0.8264, 0.8175], ["O", 0.3389, 0.0618, 0.1649], ["Ti", 0.4141, 0.4563, 0.7375], ["O", 0.2108, 0.885, 0.3376], ["Ga", 0.7873, 0.6869, 0.6519], ["Ga", 0.3642, 0.3419, 0.9499], ["Ga", 0.7654, 0.9432, 0.5072], ["Ga", 0.9246, 0.939, 0.6827], ["O", 0.8449, 0.382, 0.3938], ["N", 0.3092, 0.0656, 0.7038], ["O", 0.4474, 0.6228, 0.1589], ["Ga", 0.1336, 0.6052, 0.494], ["Ga", 0.08, 0.3294, 0.5723], ["N", 0.7268, 0.9067, 0.8936], ["Ga", 0.6678, 0.9155, 0.7357], ["O", 0.5306, 0.6511, 0.5085], ["O", 0.9762, 0.5581, 0.7774], ["Ga", 0.0325, 0.8059, 0.5007], ["O", 0.642, 0.4503, 0.3727], ["O", 0.739, 0.2765, 0.2336], ["O", 0.9396, 0.151, 0.6213], ["Ga", 0.5361, 0.0703, 0.4043], ["Ti", 0.8664, 0.3881, 0.2111], ["O", 0.6409, 0.2928, 0.007], ["Ga", 0.8043, 0.0515, 0.947], ["O", 0.0753, 0.2051, 0.9066], ["N", 0.0122, 0.6784, 0.4154], ["Ti", 0.9571, 0.9644, 0.1866], ["O", 0.4583, 0.4661, 0.8991], ["O", 0.5398, 0.0875, 0.5869], ["Ti", 0.6054, 0.7621, 0.44], ["O", 0.5758, 0.4837, 0.7138], ["Ga", 0.4615, 0.778, 0.1787], ["O", 0.3981, 0.4417, 0.4342], ["O", 0.4751, 0.9717, 0.9391], ["O", 0.4637, 0.7914, 0.3404], ["Ga", 0.8027, 0.7628, 0.8816], ["N", 0.1375, 0.4516, 0.491], ["N", 0.8313, 0.1768, 0.8426], ["Ga", 0.0983, 0.0929, 0.02], ["Ga", 0.9854, 0.6552, 0.2653], ["O", 0.4745, 0.7275, 0.9278], ["O", 0.9995, 0.3304, 0.2246], ["O", 0.0446, 0.0056, 0.7692], ["Ti", 0.5097, 0.37, 0.3413], ["O", 0.2282, 0.2587, 0.5678], ["N", 0.8725, 0.6505, 0.9727], ["N", 0.3447, 0.5785, 0.67], ["O", 0.0735, 0.4555, 0.954], ["Ga", 0.4347, 0.8521, 0.8417]]}, "structure_after_r2scan": {"lattice_angstrom": [[11.957, 0.077, -0.064], [0.077, 11.575, 0.026], [-0.064, 0.026, 11.568]], "sites_fractional": [["O", 0.8633, 0.3868, 0.042], ["O", 0.7011, 0.8047, 0.5824], ["O", 0.4004, 0.2027, 0.0271], ["O", 0.5192, 0.8955, 0.7204], ["Ga", 0.9885, 0.1692, 0.7766], ["O", 0.0408, 0.3172, 0.7198], ["Ga", 0.3111, 0.2236, 0.6977], ["O", 0.9585, 0.7926, 0.1761], ["Ga", 0.1303, 0.3442, 0.8511], ["N", 0.2509, 0.2656, 0.3133], ["O", 0.0815, 0.6063, 0.1416], ["O", 0.1042, 0.9509, 0.1164], ["Ga", 0.7297, 0.4361, 0.6639], ["N", 0.1232, 0.7282, 0.6238], ["Ga", 0.5576, 0.2438, 0.5834], ["O", 0.0433, 0.2272, 0.4498], ["Ga", 0.6141, 0.9349, 0.0095], ["Ga", 0.2088, 0.9782, 0.7899], ["Ga", 0.2627, 0.3618, 0.4411], ["Ga", 0.6151, 0.2082, 0.1381], ["Ti", 0.415, 0.9877, 0.6084], ["Ti", 0.7705, 0.5392, 0.4078], ["Ti", 0.6513, 0.5485, 0.8555], ["Ga", 0.2776, 0.7338, 0.6763], ["O", 0.1447, 0.1851, 0.1318], ["Ga", 0.3935, 0.5846, 0.5131], ["Ti", 0.7315, 0.2758, 0.3989], ["O", 0.7166, 0.6871, 0.3701], ["Ga", 0.0945, 0.2176, 0.2914], ["O", 0.2714, 0.3816, 0.0841], ["O", 0.6166, 0.559, 0.0014], ["Ga", 0.1785, 0.5093, 0.0607], ["O", 0.443, 0.3123, 0.6624], ["N", 0.3505, 0.8402, 0.5804], ["Ti", 0.9227, 0.5134, 0.9054], ["O", 0.0071, 0.0725, 0.3025], ["Ga", 0.3628, 0.0494, 0.0133], ["Ga", 0.2337, 0.9292, 0.1962], ["N", 0.5604, 0.2394, 0.4171], ["N", 0.8986, 0.7888, 0.7374], ["O", 0.2815, 0.6693, 0.4381], ["O", 0.2822, 0.6046, 0.9917], ["Ga", 0.2464, 0.7581, 0.9652], ["Ga", 0.7808, 0.1678, 0.6803], ["N", 0.9387, 0.9376, 0.513], ["O", 0.8015, 0.1332, 0.4288], ["O", 0.4982, 0.3153, 0.1995], ["N", 0.7867, 0.5529, 0.5691], ["O", 0.8122, 0.9664, 0.2271], ["O", 0.0923, 0.7511, 0.9204], ["N", 0.597, 0.8463, 0.1381], ["Ga", 0.0029, 0.7154, 0.0438], ["Ti", 0.3355, 0.8362, 0.4218], ["O", 0.6813, 0.0794, 0.0439], ["O", 0.3994, 0.0021, 0.441], ["O", 0.7048, 0.683, 0.7905], ["N", 0.6382, 0.9368, 0.4075], ["O", 0.8667, 0.5448, 0.257], ["N", 0.2815, 0.3382, 0.813], ["Ti", 0.9487, 0.1032, 0.4614], ["Ti", 0.4597, 0.5929, 0.0112], ["Ga", 0.0365, 0.7068, 0.7595], ["Ti", 0.773, 0.3151, 0.9366], ["N", 0.779, 0.4445, 0.8298], ["Ti", 0.2892, 0.2259, 0.1698], ["O", 0.2252, 0.0322, 0.9411], ["Ga", 0.6608, 0.9463, 0.2442], ["O", 0.5742, 0.0865, 0.2374], ["O", 0.3162, 0.8248, 0.1025], ["N", 0.7697, 0.0077, 0.66], ["O", 0.9331, 0.0393, 0.0376], ["N", 0.7085, 0.2895, 0.6017], ["N", 0.2811, 0.8262, 0.8191], ["O", 0.3273, 0.0543, 0.1703], ["Ti", 0.4153, 0.4548, 0.7453], ["O", 0.2086, 0.8843, 0.3444], ["Ga", 0.7938, 0.6911, 0.6496], ["Ga", 0.3573, 0.3356, 0.9562], ["Ga", 0.763, 0.9499, 0.5039], ["Ga", 0.9238, 0.9428, 0.6818], ["O", 0.8421, 0.3812, 0.3965], ["N", 0.3123, 0.063, 0.7044], ["O", 0.4525, 0.6216, 0.1601], ["Ga", 0.1385, 0.6091, 0.4915], ["Ga", 0.0879, 0.3312, 0.5692], ["N", 0.728, 0.9102, 0.8924], ["Ga", 0.6675, 0.9144, 0.7325], ["O", 0.5308, 0.6482, 0.5065], ["O", 0.9789, 0.5607, 0.7721], ["Ga", 0.0355, 0.8119, 0.497], ["O", 0.6447, 0.4491, 0.375], ["O", 0.741, 0.2761, 0.2329], ["O", 0.9313, 0.1523, 0.6211], ["Ga", 0.534, 0.0714, 0.3977], ["Ti", 0.8664, 0.3867, 0.2126], ["O", 0.6437, 0.2955, 0.0], ["Ga", 0.8021, 0.0543, 0.946], ["O", 0.0717, 0.2039, 0.9077], ["N", 0.0161, 0.6815, 0.4145], ["Ti", 0.9516, 0.9642, 0.1872], ["O", 0.4453, 0.4581, 0.9096], ["O", 0.5411, 0.0872, 0.5943], ["Ti", 0.6054, 0.762, 0.4415], ["O", 0.5764, 0.4862, 0.7273], ["Ga", 0.4644, 0.7793, 0.1769], ["O", 0.398, 0.4427, 0.4303], ["O", 0.473, 0.9695, 0.9415], ["O", 0.4645, 0.7938, 0.3394], ["Ga", 0.8106, 0.7693, 0.8803], ["N", 0.1418, 0.4538, 0.4853], ["N", 0.8328, 0.1804, 0.8423], ["Ga", 0.093, 0.0852, 0.0175], ["Ga", 0.9823, 0.6538, 0.2652], ["O", 0.4754, 0.7179, 0.9214], ["O", 0.9975, 0.3303, 0.2311], ["O", 0.0479, 0.0076, 0.7642], ["Ti", 0.5129, 0.3748, 0.3392], ["O", 0.2337, 0.2605, 0.5667], ["N", 0.8776, 0.6516, 0.9705], ["N", 0.3484, 0.5779, 0.6726], ["O", 0.0746, 0.4552, 0.9512], ["Ga", 0.4354, 0.8494, 0.8418]]}, "run_times": ["r²SCAN and HSE06 on the channel in our DFT code, 2 runs (3 to 12 atoms): 8 to 30 s each on 16 vCPUs (AMD EPYC, Intel Xeon).", "melt, quench and vibrations of the glass with PET-MAD, 6 runs (122 atoms): 1,941 to 3,144 s each on 4 vCPUs (AMD EPYC).", "r²SCAN relaxation of the glass in our DFT code, 6 runs (122 atoms): 311 to 630 s each on 16 vCPUs (AMD EPYC, Intel Xeon).", "levels of the glass in our DFT code, once with HSE06 and twice with dielectric-dependent PBE0, 6 runs (122 atoms): 480 to 1,030 s each on 16 vCPUs (AMD EPYC, Intel Xeon).", "melt and quench of the film with PET-MAD, 16 runs (143 atoms): 1,013 to 3,450 s each on 4 vCPUs (AMD EPYC, Intel Xeon).", "relaxation of the sheet on the film with PET-MAD and D3, 16 runs (179 atoms): 455 to 919 s each on 4 vCPUs (AMD EPYC).", "r²SCAN+rVV10 relaxation of the stack in our DFT code, 16 runs (179 atoms): 74 to 144 s each on 16 vCPUs (AMD EPYC, Intel Xeon)."]}